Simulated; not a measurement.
{"formula": "NbRh3", "space_group": "Pm-3m", "property": "relaxed structure and ground state", "method": {"name": "PBE0", "program": "dft", "in_general": "The crystal is relaxed with density functional theory in a plane-wave PAW code, using PBE0, a hybrid functional with a quarter of exact exchange, with spin. DFT starts from a learned potential's guess (PET-MAD or PET-OMat) where that lies near the starting structure, and from the starting structure too where the guess goes far. A few collinear magnetic orders are tried wherever a moment survives, and the relaxation keeps the starting symmetry unless such an order lowers it. All this is at 0 K, for perfectly ordered crystals, without zero-point energy, spin–orbit coupling, a Hubbard U or long-range dispersion forces. Here r²SCAN relaxes each crystal first and searches its magnetic orders. PBE0 then relaxes it again on a coarser k-mesh, and its energy is corrected to the usual mesh by the change that r²SCAN shows between the two. In HSE06, where we tested it, that leaves an error of about 2 meV per atom in an insulator, and up to 20 in a metal. Where both functionals give a crystal no moments and a gap of over 0.15 eV, and r²SCAN shows that the coarser mesh displaces its structure, that is corrected in the same way."}, "notes": ["PBE0 began from r²SCAN's result, and ran on a coarser k-mesh. Its energy is corrected to the usual mesh by the change that r²SCAN shows between the two, which in a metal leaves it uncertain by 5 to 20 meV per atom."], "values": {"volume_Å3_per_atom": 14.23, "density_g_per_cm3": 11.72, "formation_energy_eV_per_atom": -0.748, "band_gap_eV": 0.0, "magnetic_order": "none"}, "structure": {"cell": {"a": 3.847}, "sites": [["Nb", "1a", 0, 0, 0], ["Rh", "3c", 0, 0.5, 0.5]], "relaxed_in": "PBE0", "starting_structure": "a measured one from the Crystallography Open Database", "before_relaxation": {"space_group": "Pm-3m", "cell": {"a": 3.857}, "sites": [["Nb", "1a", 0, 0, 0], ["Rh", "3c", 0, 0.5, 0.5]]}}, "measured": ["Measured at an unlisted temperature: a = 3.857 Å (Transactions of the Metallurgical Society of AIME 230, 1250, 1964; COD 1539040). The relaxed volume is 0.8% smaller."], "notes_on_the_results": {"notes": ["Relaxed NbRh₃: space group Pm-3m, 4 atoms in the primitive cell, 14.23 Å³ per atom, 11.72 g/cm³", "Neighbours: Nb has 12 Rh at 2.72 Å [cuboctahedron]. Rh has 4 Nb at 2.72 Å and 8 Rh at 2.72 Å [cuboctahedron]. The shortest Nb–Nb distance is 3.85 Å.", "Formation energy: −0.748 eV per atom, from bcc Nb (space group Im-3m) and fcc Rh (space group Fm-3m).", "Magnetism: no moments. No lower state with moments came from a search in r²SCAN, or from a start with high spins in PBE0.", "r²SCAN had relaxed the crystal to 14.45 Å³ per atom.", "Band gap (PBE0): none, so it is a metal."]}, "run_times": {"this_calculation": ["r²SCAN single point, 6 runs (4 atoms): from 3 s to 9 s (both of those: 9×9×9 k-mesh, spin-polarised, light settings) on 4 vCPUs, summing to 37 s.", "r²SCAN relaxation, 2 runs (4 atoms): 6 s (3,456 k-points, 2 steps) and 8 s (686 k-points, 4 steps) on 4 vCPUs.", "PBE0 single point, 3 runs (4 atoms, 500 k-points): from 19 s to 46 s (spin-polarised) on 16 vCPUs (AMD EPYC), summing to 99 s.", "PBE0 relaxation (4 atoms, 500 k-points, 5 steps): 90 s on 16 vCPUs (AMD EPYC).", "Together these used 54 vCPU-minutes."]}}